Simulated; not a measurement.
{"formula": "MoAl5", "space_group": "P6_322", "property": "lattice thermal conductivity", "of": {"temperature_K": 600}, "method": {"name": "the phonons' Boltzmann equation with three-phonon, four-phonon and isotope scattering but none by electrons, and wave-like tunnelling between branches, on forces from r²SCAN", "program": "The DFT code, phono3py 4.13 and FourPhonon 1.3, with our own scripts for the force constants", "known_error": "In our test on six metals, against the lattice's part in published calculations that have the electrons' scattering, three came within 15% and three were about 2 to 4 times too high, and four carbides and nitrides that we checked for their high values were 4 to 9 times too high."}, "notes": ["The conductivity is a mean over directions, for the perfect lattice as it is at 0 K, whether or not that survives to this temperature.", "The force constants were fitted to the forces in 90 randomly displaced supercells, without the long-range forces of Born charges, which need a gap.", "In r²SCAN the crystal has no gap, or one of under 0.1 eV. Heat that electrons carry, which is most of a good metal's, is left out, and so is their scattering of phonons. In our test, InAs, InSb and black phosphorus, whose calculated gaps are under 0.1 eV, came within 13% of their measured conductivities. Cu, TiC and θ-TaN came within 15% of the lattice's part in published calculations that have that scattering, but W was 4 times as high. Al was about 2 to 3.5 times as high as published even without it.", "The strongest bonds set the cubic forces' share, which says little of a loosely held atom.", "The carriers' medians are weighted by the heat that each mode carries, and that of the free path needn't be the product of the other two. These medians follow whichever modes still carry the heat, so more scattering can raise them.", "Branches are counted from the lowest at each wavevector.", "The phonons' mesh has 847 wavevectors, and a listed mode's share of the heat is that of all its equivalent wavevectors together. The modes nearest Γ also stand for the longer waves that the mesh misses, so their shares, and those of the lowest frequencies, depend on the mesh.", "Tunnelling between branches is in the conductivity, and is left out of the shares of the heat and of the medians. Tunnelling isn't calculated again for any figure in grains, with one isotope or without four-phonon scattering.", "The grains' walls are taken to scatter every phonon.", "The heat capacity and the diffusivity too are the vibrations' alone.", "The supercells' electrons are smeared by 0.2 eV, which weakens any anomaly that comes from the Fermi surface.", "Wavevectors q are in the reciprocal axes of the conventional cell."], "values": {"conductivity_W_per_m_K": 6.0, "conductivity_by_axis_W_per_m_K": {"a": 5.3, "b": 5.3, "c": 7.2}, "isotopically_pure_conductivity_W_per_m_K": 6.0, "conductivity_in_100_nm_grains_W_per_m_K": 4.8, "lattice_thermal_diffusivity_mm2_per_s": 2.3, "isochoric_heat_capacity_MJ_per_m3_K": 2.64, "heat_carriers": {"median_free_path_nm": 14, "median_speed_km_per_s": 4.2, "median_lifetime_ps": 3.1, "percent_of_heat_capacity_that_carries_half_the_heat": 1.5}, "frequency_below_which_heat_is_carried_cm-1": {"50%": 114, "90%": 289}, "percent_of_heat_by_frequency_cm-1": {"0 to 50": 14, "50 to 100": 27, "100 to 150": 27, "150 to 200": 11, "200 to 250": 5, "250 to 300": 10, "300 to 350": 6, "over 350": 1}, "percent_of_heat_by_branch": {"1": 19, "2": 19, "3": 27, "4": 4, "5": 6, "6": 1, "7 to 36": 24}, "modes_that_carry_the_most_heat": [{"branch": 3, "at": "q = (1/11, 0, 1/7)", "equivalent_wavevectors": 12, "frequency_cm-1": 72, "speed_km_per_s": 7.7, "lifetime_ps": 10.0, "percent_of_heat": 5.6}, {"branch": 3, "at": "q = (1/11, 0, 0)", "equivalent_wavevectors": 6, "frequency_cm-1": 55, "speed_km_per_s": 7.5, "lifetime_ps": 12, "percent_of_heat": 4.0}, {"branch": 2, "at": "q = (1/11, 0, 0)", "equivalent_wavevectors": 6, "frequency_cm-1": 36, "speed_km_per_s": 4.9, "lifetime_ps": 19, "percent_of_heat": 2.7}, {"branch": 1, "at": "q = (1/11, 0, 1/7)", "equivalent_wavevectors": 12, "frequency_cm-1": 43, "speed_km_per_s": 4.7, "lifetime_ps": 11, "percent_of_heat": 2.3}, {"branch": 2, "at": "q = (1/11, 0, 1/7)", "equivalent_wavevectors": 12, "frequency_cm-1": 44, "speed_km_per_s": 4.8, "lifetime_ps": 11, "percent_of_heat": 2.3}, {"branch": 3, "at": "q = (1/11, 0, 2/7)", "equivalent_wavevectors": 12, "frequency_cm-1": 104, "speed_km_per_s": 7.4, "lifetime_ps": 5.4, "percent_of_heat": 2.2}, {"branch": 3, "at": "q = (0, 0, 1/7)", "equivalent_wavevectors": 2, "frequency_cm-1": 45, "speed_km_per_s": 8.2, "lifetime_ps": 21, "percent_of_heat": 2.1}, {"branch": 3, "at": "q = (1/11, 1/11, 1/7)", "equivalent_wavevectors": 12, "frequency_cm-1": 103, "speed_km_per_s": 6.9, "lifetime_ps": 5.5, "percent_of_heat": 2.0}], "heat_capacity_weighted_anharmonic_linewidth_percent_of_frequency": 1.7, "cubic_forces_at_classical_thermal_displacements_percent_of_harmonic": 19, "four_phonon_percent_of_heat_carrying_phonons_scattering": 10, "tunnelling_percent_of_conductivity": 9}, "structure": {"cell": {"a": 4.873, "c": 8.83}, "sites": [["Mo", "2c", "1/3", "2/3", 0.25], ["Al", "2b", 0, 0, 0.25], ["Al", "2d", "1/3", "2/3", 0.75], ["Al", "6g", 0.6629, 0, 0]], "relaxed_in": "r²SCAN", "starting_structure": "a measured one from the Crystallography Open Database"}, "ground_state": {"method": "r²SCAN", "program": "dft", "energy_above_hull_meV_per_atom": 0, "magnetic_order": "none"}, "notes_on_the_results": {"notes": ["The conductivity would be 13% higher without four-phonon scattering, and unchanged in the relaxation-time approximation.", "Our own correction for the longest sound waves, which phono3py's mesh samples poorly, gives 9% of the conductivity.", "A separate calculation of its harmonic spectrum, by frozen waves, found no imaginary mode at its own wavevectors."]}, "run_times": {"this_property": ["Drawing of randomly displaced supercells: 2 s on 4 vCPUs (Intel Xeon).", "r²SCAN single point, 94 runs: from 5 s (36 atoms, 3×3×3 k-mesh) to 54 s (60 atoms, 30 k-points) on 16 vCPUs (AMD EPYC), summing to 22 min.", "phono3py and FourPhonon, phonon Boltzmann transport with three-phonon scattering and randomly sampled four-phonon processes, after a fit of force constants to given forces (12 atoms, 847 three-phonon q-points): 1.8 min on 16 vCPUs (AMD EPYC).", "Together these used 6.3 vCPU-hours."]}}